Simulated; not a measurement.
{"formula": "Ba5SrPd", "space_group": "Immm", "property": "relaxed structure and formation energy", "method": {"name": "r²SCAN", "program": "dft", "known_error": "On layered and molecular crystals in our tests, it missed measured formation enthalpies by 0.09 eV per atom on average, and without dispersion forces made volumes 4% too large. Its competing phases and elements may have used any of our builds. Put on one zero, their energies agreed within 0.13 meV per atom in nine of ten, but about one magnetic run in fifty ended in another state."}, "notes": ["A learned potential took the relaxation's first steps, and DFT finished it. No distortion of lower symmetry was looked for, except any that an order of spins or orbitals brings, so the crystal may be unstable against one.", "The hull is built from a list of measured and predicted phases of these elements, in the same method. Most of those were relaxed by a learned potential and then loosely by DFT, which in a few left the potential's cell as it was.", "In our tests the cohesive energies of 22 transition metals missed by 0.4 eV per atom on average, and a compound carries its elements' errors in proportion.", "The states at the Fermi level are averaged over about 0.1 eV.", "A label such as Ba1 counts that element's sites, in the structure's order.", "The formation energy is relative to bcc Ba, fcc Sr (ferromagnetic in r²SCAN, unlike the real metal; the moments lower that metal by about 8 meV per Sr atom) and fcc Pd (ferromagnetic in r²SCAN, unlike the real metal; the moments lower that metal by about 10 meV per Pd atom).", "Our list of phases has no other structure of this formula, so none was compared.", "r²SCAN can give a metal moments that are too large, or that the real one lacks, and can choose the wrong order."], "caution": "Some of these results are doubtful; see the notes after them.", "structure": {"cell": {"a": 6.773, "b": 8.814, "c": 13.403}, "sites": [["Ba", "2a", 0, 0, 0], ["Ba", "8l", 0, 0.2514, 0.3396], ["Sr", "2d", 0.5, 0, 0.5], ["Pd", "2b", 0, 0.5, 0.5]], "relaxed_in": "r²SCAN", "before_relaxation": {"source": "a calculated one from the Alexandria database", "space_group": "C2/c", "cell": {"a": 14.956, "b": 8.773, "c": 13.598, "beta": 116.78}, "sites": [["Ba", "4e", 0, 0.0046, 0.25], ["Ba", "8f", 0.1518, 0.2663, 0.071], ["Ba", "8f", 0.1673, 0.2392, 0.5886], ["Sr", "4e", 0, 0.5005, 0.25], ["Pd", "4a", 0, 0, 0]]}}, "values": {"formation_energy_eV_per_atom": -0.168, "energy_above_hull_meV_per_atom": 48, "cohesive_energy_eV_per_atom": 2.47, "band_gap_eV": 0.0, "states_at_fermi_level_per_eV_per_atom": 0.76, "unenhanced_sommerfeld_coefficient_mJ_per_K2_per_mol_of_atoms": 1.78, "density_g_per_cm3": 3.66, "volume_Å3_per_atom": 57.16, "magnetic_order": "ferrimagnetic", "kind_of_order_is_decided_in_this_method": true, "net_moment_μB_per_formula_unit": 0.01, "dimensions_of_bonding": 2, "is_polar": false, "nearest_neighbours_Å": {"Ba–Pd": 3.07, "Ba–Sr": 4.41}, "neighbours": {"Ba1": "2 Pd at 3.39 Å (180° apart) and 2 Sr at 4.41 Å", "Ba2": "1 Pd at 3.07 Å, 7 Ba at 4.15 to 4.57 Å and 2 Sr at 4.58 Å", "Sr": "10 Ba (2 at 4.41 and 8 at 4.58 Å)", "Pd": "6 Ba (4 at 3.07 and 2 at 3.39 Å) [octahedron, uneven bonds]"}, "lowest_mixture_of_other_formulas": [{"formula": "Ba13Sr2", "space_group": "P-1", "share_of_atoms": 0.41, "formation_energy_eV_per_atom": -0.022, "structure_is_from": "Alexandria"}, {"formula": "Ba2SrPd", "space_group": "Immm", "share_of_atoms": 0.353, "formation_energy_eV_per_atom": -0.367, "structure_is_from": "Alexandria"}, {"formula": "Ba10Pd3", "space_group": "C2", "share_of_atoms": 0.237, "formation_energy_eV_per_atom": -0.328, "structure_is_from": "our own calculations"}], "energy_above_that_mixture_meV_per_atom": 48}, "notes_on_the_results": {"notes": ["The crystal's relaxation began in space group C2/c with 14 atoms in the primitive cell, and ended within 0.03 Å of the higher symmetry of space group Immm.", "The strongest bonds, judged by their lengths, form layers, and the shortest contact between those is Ba–Ba at 4.15 Å.", "The Ba–Ba contact of 4.15 Å isn't counted as a bond, but is at most 5% longer than the bonds in Ba metal, so the crystal's bonding may well be three-dimensional after all."]}, "run_times": {"relaxation_and_ground_state": ["The learned potential PET-MAD, first guess at the structure, which DFT may not use (14 atoms): 15 s on 4 vCPUs (AMD EPYC).", "r²SCAN single point (14 atoms, 15 k-points, spin-polarised): 92 s on 4 vCPUs (Intel Xeon).", "r²SCAN single point, 4 runs: from 11 s (14 atoms, 48 k-points, light settings) to 69 s (14 atoms, 48 k-points, spin-polarised, light settings) on 16 vCPUs, summing to 2.6 min.", "r²SCAN relaxation, 5 runs (14 atoms): from 31 s (120 k-points, 2 steps) to 3.7 min (63 k-points, spin-polarised, 7 steps) on 16 vCPUs (Intel Xeon), summing to 8.4 min.", "r²SCAN single point with band energies (7 atoms, 240 k-points, bands at 164 k-points, spin-polarised): 1.9 min on 16 vCPUs (Intel Xeon).", "Together these used 3.6 vCPU-hours."]}}